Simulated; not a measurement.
{"property": "migration barrier of a dopant or an impurity", "host": "Nb", "host_structure": "bcc", "guest": "Al", "defect": "Al on a site of Nb, paired with a vacancy of Nb", "definition": "The highest point of the lowest path that was found on which the guest can travel without end in at least one direction, counted from the defect's lowest form (a form is a relaxed local minimum). As for diffusion in equilibrium, the path needn't pass through that form, though a guest that starts there has to get out of it first. Only paths on which the vacancy stays within 4.7 Å of the guest's site count, so the path has any way that the vacancy needs round the guest as well as their exchange. It leaves out the energy to form the vacancy.", "method": "Plane-wave PAW DFT in our DFT code, on the host's r²SCAN lattice, with the supercell fixed and all atoms free. Forms were relaxed from many starts and joined by climbing-image elastic bands, in r²SCAN at 420 eV, in 128 sites with 2×2×2 k-points. In all it took 8 relaxations and 9 bands in r²SCAN. r²SCAN's barrier is from single points on the deciding structures, at 520 eV with 4×4×4 k-points. It has no spin polarisation. There is no zero-point, thermal, spin–orbit or added dispersion term.", "known_errors": "r²SCAN missed 10 measured activation energies of solutes in Cu and Al by 0.23 eV on average (at worst 0.56 too low). No other host was checked. The search can miss a lower form or path. A second one, with other random starts and twice the effort, moved 3 of 97 barriers by over 0.1 eV. VASP, on the same structures, came within 0.02 eV of 18 r²SCAN barriers of closed-shell defects in hosts with a gap, on average, and 0.11 at worst.", "migration_barrier_eV": {"r2SCAN": 0.82}, "r2SCAN_barrier_is_for_travel": "in all three dimensions", "highest_hop_in_which_the_guest_moves": {"top_over_the_lowest_form_eV": {"r2SCAN": 0.82}, "top_over_its_own_lower_end_in_r2SCAN_as_relaxed_eV": 0.72}, "diffusion_by_thermal_vacancies": {"about": "The activation energy is the formation energy, less the binding (positive if they attract), plus the migration barrier, all in r²SCAN.", "r2SCAN_vacancy_formation_eV": 2.82, "r2SCAN_binding_of_the_lowest_pair_eV": 0.34, "r2SCAN_activation_energy_eV": 3.31}, "directions": {"about": "These are r²SCAN's as relaxed, and those by extent count from form A. Directions and planes are in the conventional cell, and stand for their equivalents, which together may span more dimensions than one path does. All but the lowest had a lighter search, and so are upper bounds.", "r2SCAN_barriers_by_extent_of_travel_eV": {"in all three dimensions": 0.86}}, "path": {"about": "Structures and energies here are r²SCAN's as relaxed, before the final single points, and energies count from form A. A letter stands for all of a form's copies by symmetry, and a hop may be taken either way. Up to five of the lowest forms are listed, with those on the path. Other atoms than those named may lie well off their sites.", "forms": {"A": {"r2SCAN_energy_eV": 0.0, "is": "Al on a site of Nb, with a site of Nb empty 3.3 Å from its own. Nearest to the guest are 8 Nb at 2.82 to 2.87 Å and 5 Nb at 3.11 to 3.22 Å."}, "B": {"r2SCAN_energy_eV": 0.14, "is": "Al on a site of Nb, with a site of Nb empty 2.9 Å from its own. Nearest to the guest are 7 Nb at 2.86 to 2.92 Å and 6 Nb at 3.12 to 3.30 Å."}, "C": {"r2SCAN_energy_eV": 0.34, "is": "Al on a site of Nb, with a site of Nb empty 4.7 Å from its own. Nearest to the guest are 8 Nb at 2.87 to 2.91 Å and 6 Nb at 3.22 to 3.31 Å."}}, "hops": [{"hop": 1, "between": ["B", "A"], "largest_moves": "Nb by 2.5 Å", "r2SCAN_energies_along_it_eV": [0.14, 0.17, 0.41, 0.61, 0.33, 0.04, 0.0]}, {"hop": 2, "between": ["B", "B"], "largest_moves": "Al by 2.7 Å", "r2SCAN_energies_along_it_eV": [0.14, 0.23, 0.6, 0.86, 0.73, 0.44, 0.23, 0.14], "is_the_highest": true}], "a_sequence_of_hops_that_repeats": [1, 2, 1], "at_the_highest_saddle": "Nearest to the guest are 6 Nb at 2.81 Å and at least 6 Nb at 3.44 Å."}, "r2SCAN_as_relaxed_by_sites_in_the_supercell_eV": {"128": 0.86}, "structures": {"about": "The cells are the host's r²SCAN ones. The atoms are those within 4.5 Å of the guest, in Å from it, as r²SCAN relaxed them. The saddle needn't lie beside the lowest form.", "space_group": "Im-3m (229)", "conventional_cell_ang": [[3.303, 0.0, 0.0], [0.0, 3.303, 0.0], [0.0, 0.0, 3.303]], "supercell_ang": [[0.0, 13.213, 0.0], [13.213, 0.0, 0.0], [0.0, 0.0, -13.213]], "lowest_form": ["Al 0.00 0.00 0.00", "Nb -1.51 1.68 1.68", "Nb -1.52 -1.68 -1.68", "Nb -1.52 1.68 -1.68", "Nb -1.52 -1.68 1.69", "Nb 1.88 -1.53 -1.53", "Nb 1.89 1.53 -1.53", "Nb 1.89 1.53 1.53", "Nb 1.89 -1.53 1.53", "Nb -3.11 0.01 0.01", "Nb 0.15 3.22 0.00", "Nb 0.15 0.00 3.22", "Nb 0.14 -3.22 0.00", "Nb 0.14 0.00 -3.22"], "highest_saddle": ["Al 0.00 0.00 0.00", "Nb 2.56 -0.82 0.82", "Nb -2.56 0.82 -0.82", "Nb 0.82 -2.56 -0.82", "Nb 0.82 0.82 2.56", "Nb -0.82 2.56 0.82", "Nb -0.82 -0.82 -2.56", "Nb 0.83 -2.36 2.36", "Nb -0.83 2.36 -2.36", "Nb -2.36 -2.36 -0.83", "Nb -2.36 0.83 2.36", "Nb 2.36 2.36 0.83", "Nb 2.36 -0.83 -2.36", "Nb -2.34 -2.34 2.34", "Nb 2.34 2.34 -2.34", "Nb -0.77 -0.77 4.14", "Nb 0.77 4.15 -0.77", "Nb 4.15 0.77 -0.77", "Nb -0.77 -4.15 0.77", "Nb -4.15 -0.77 0.77", "Nb 0.77 0.77 -4.15"]}, "warnings_in_any_run_including_those_set_aside": {"cutoff_below_recommended": "The cutoff of 420 eV is below the recommended 500 eV."}, "run_times": ["a stretch of the search, which is many r²SCAN relaxations and elastic bands, in our DFT code (127 atoms): 6,002 s on 32 vCPUs (AMD EPYC).", "r²SCAN single point, at the higher cutoff and on the finer mesh, in our DFT code, 4 runs (127 atoms): 463 to 572 s each on 16 vCPUs (AMD EPYC).", "r²SCAN relaxation and single point of a cell without the pair, in our DFT code, 3 runs (127 to 128 atoms): 572 to 763 s each on 16 vCPUs (AMD EPYC)."]}